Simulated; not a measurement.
{"formula": "TiO2", "space_group": "P2_1/c", "property": "point defect", "of": {"defect": "O vacancy", "site": ["O", "4e", 0.4365, 0.1777, 0.6477]}, "method": {"name": "r²SCAN supercell at one k-point, searched from several starting structures in PBEsol, corrected for its size, and set against HSE06's band edges", "program": "VASP 6.6.1, with our DFT code for the band edges and the permittivity, and pydefect 0.10.1 for the correction", "known_error": "Seven anion vacancies' levels were 0.6 eV from measured ones on average; formation energies were 0.5 eV off for Schottky and Frenkel pairs, nearly all in halides, and a like calculation of neutral oxygen vacancies was 0.8 eV off."}, "notes": ["In such a compound of Ti, HSE06's gap may be too wide as well as too narrow, and the levels' depths err with it. The edges' error also passes into the formation energies of charged states, and of those with a shallow or localised carrier.", "The remaining notes are on the crystal's structure and ground state.", "The gap in r²SCAN is typically 20 to 30% too narrow, by our tests."], "caution": "Some of these results are doubtful; see the notes after them.", "structure": {"cell": {"a": 4.804, "b": 4.866, "c": 5.04, "beta": 99.87}, "sites": [["Ti", "4e", 0.223, 0.0545, 0.2855], ["O", "4e", 0.0537, 0.742, 0.5366], ["O", "4e", 0.4365, 0.1777, 0.6477]], "relaxed_in": "r²SCAN", "starting_structure": "a calculated one from the Materials Project"}, "values": {"host_band_gap_eV": 3.84, "stable_charges": [2, 1, 0], "further_charges_may_be_stable": true, "transition_levels": [{"charges": "+2/+1", "above_valence_band_eV": 2.88, "below_conduction_band_eV": 0.96}, {"charges": "+1/0", "above_valence_band_eV": null, "below_conduction_band_eV": null}], "formation_energy_with_fermi_level_at_valence_band_top_eV": {"+2": -4.29, "+1": -1.41, "0": null}, "formation_energy_with_fermi_level_in_mid_gap_eV": -0.45, "growth_for_these_energies": {"favours_the_defect": "most", "chemical_potentials_from_elements_at_0_K_eV": {"O": -3.0}, "in_equilibrium_with": ["solid Ti₉O₁₇ from the Materials Project"]}, "opposite_growth": {"chemical_potentials_from_elements_at_0_K_eV": {"O": -1.1}, "in_equilibrium_with": ["O₂ gas at 1000 K and 1 bar"], "adds_to_formation_energy_eV": 1.9}, "unpaired_electrons": {"+2": 0, "+1": 1}, "capture_of_a_carrier": {"charge_before": 1, "captures": "hole", "zero_phonon_line_eV": 2.88, "relaxation_energy_eV": 0.39, "mean_phonon_energy_meV": 71, "huang_rhys_factor": 5.6, "classical_barrier_to_nonradiative_capture_eV": 3.94, "emission_peak_if_radiative_eV": 2.49, "emission_width_at_300_K_eV": 0.42}}, "ground_state": {"method": "r²SCAN", "program": "our DFT code", "energy_above_hull_meV_per_atom": 41, "magnetic_order": "none"}, "notes_on_the_results": {"notes": ["Charges from +2 to 0 were calculated, in a supercell of 96 atoms whose images lie 10.1 Å apart. There, at one mean-value k-point, away from Γ, VASP relaxed six defect structures with PBEsol, and then, with r²SCAN, the best at each charge that the defect held. A relaxation stops, often at its first step in the second functional, once it is predicted to gain under 4 meV more in the first or 8 meV in the second, and that gain is counted. One that runs out of steps may have up to 50 meV left. The size correction (after Kumagai and Oba) uses a static permittivity of 21 to 30 by axis. Of two sites it is on the one that is lowest at a charge of +2, by 0.20 eV in PBEsol. Its other charges were started only there, and on another site its levels may differ.", "Aligned by the mean electrostatic potential, HSE06's valence-band top lies 0.60 eV below r²SCAN's, and its conduction-band bottom 0.56 eV above r²SCAN's, whose gap is 2.68 eV with the supercell's settings. Unless it is said below, a deep level stays put while those edges move, so its depth changes by that edge's shift.", "The level (+1/0) isn't given: a further electron may well be held like the one before it, but this method can't show how deeply. It isn't known whether the defect can turn negative.", "At a charge of +2, its 3 nearest Ti (at first 1.86 to 2.03 Å away) move about 0.2 Å outwards. At a charge of +1, with one unpaired electron and 62% of the atoms' spin on three Ti, its 3 nearest Ti (at first 1.86 to 2.03 Å away) move about 0.15 Å outwards.", "At a charge of +1 the defect can capture a hole from the valence-band top, which frees 2.88 eV. The atoms then move, by 0.9 amu^½ Å in mass-weighted distance, and give 0.39 eV to phonons, so the emission peaks at 2.49 eV. Of that relaxation, 0.20 eV is the correction for the cell's size, mostly for the ions' polarisation beyond it. The motion and its forces are only those within the cell. By the forces that set off that motion, the phonons' mean energy is 71 meV, and so the Huang–Rhys factor is 5.6. That makes the band 0.39 eV wide at half its height in the cold, and 0.42 eV at 300 K. The two states' parabolas cross 3.9 eV up, which is the classical barrier to capture without light. Any error in HSE06's gap passes into these energies. Stiff modes rule the phonons' mean energy, so the Huang–Rhys factor is a lower bound. In our tests in GaN, this method's emission peaks were 0.15 to 0.9 eV too low.", "These further numbers aren't settled. By r²SCAN's own states, at +2, +1 and 0, (+1/0) lies 0.49 eV inside the conduction band. A carrier in a wide orbital is counted from its band edge there, and moves with it from r²SCAN to HSE06. The energy of so spread an electron depends on the cell. At its one k-point, the perfect crystal's lowest empty level lies 0.01 eV above the conduction-band bottom.", "These numbers aren't settled, and are only for information. With the Fermi level at the valence-band top, the formation energy came out at 2.38 eV or less at a charge of 0. A bound isn't a run's energy, but that of the next charge with a weakly bound carrier added.", "O₂ is taken as no richer than at 1000 K and 1 bar, and all else is at 0 K. With the Fermi level less than 2.14 eV above the valence-band top its energy is below zero, so it would form until it had pushed the Fermi level back.", "The remaining notes are on the crystal's structure and ground state.", "The crystal lies 41 meV per atom above another structure of this formula, a measured one (COD 7206075) in space group I4_1/amd.", "Another structure of this formula, a measured one (COD 9001681) in space group P4_2/mnm, lies 27 meV per atom below the crystal."]}, "run_times": {"this_property": ["Our DFT code, r²SCAN single point (12 atoms, 90 k-points): 7 s on 4 vCPUs (AMD EPYC).", "Our DFT code, HSE06 single point with band energies (12 atoms, 90 k-points, bands at 5 k-points): 59 s on 16 vCPUs (AMD EPYC).", "Our DFT code, r²SCAN single point with band energies (12 atoms, 160 k-points, bands at 4 k-points): 10 s on 4 vCPUs (AMD EPYC).", "Our DFT code, r²SCAN DFPT Γ-point phonons, permittivity and Born charges with their ground state (12 atoms, 126 k-points, further k-points of its own for the field's response): 22 s on 16 vCPUs (AMD EPYC).", "pydefect, finite-size charge corrections, 8 runs: 2 to 3 s each on 4 vCPUs, summing to 19 s.", "Its runs, timed or not, include those on the perfect crystal, and any on an element, but not those behind its hull of competing phases."]}}